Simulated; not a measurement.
{"formula": "YF3", "space_group": "Pnma", "property": "relaxed structure and ground state", "method": {"name": "RPBE", "program": "dft", "in_general": "The crystal is relaxed with density functional theory in a plane-wave PAW code, using RPBE, a GGA functional, with spin. DFT starts from a learned potential's guess (PET-MAD or PET-OMat) where that lies near the starting structure, and from the starting structure too where the guess goes far. A few collinear magnetic orders are tried wherever a moment survives, and the relaxation keeps the starting symmetry unless such an order lowers it. All this is at 0 K, for perfectly ordered crystals, without zero-point energy, spin–orbit coupling, a Hubbard U or long-range dispersion forces."}, "values": {"volume_Å3_per_atom": 13.8, "density_g_per_cm3": 4.39, "formation_energy_eV_per_atom": -3.977, "band_gap_eV": 7.56, "least_direct_gap_eV": 7.56, "magnetic_order": "none"}, "structure": {"cell": {"a": 6.18, "b": 7.061, "c": 5.061}, "sites": [["Y", "4c", 0.1362, 0.25, 0.0319], ["F", "4c", 0.4529, 0.25, 0.8439], ["F", "8d", 0.1551, 0.5666, 0.835]], "relaxed_in": "RPBE", "starting_structure": "a measured one from the Crystallography Open Database", "before_relaxation": {"space_group": "Pnma", "cell": {"a": 6.353, "b": 6.85, "c": 4.393}, "sites": [["Y", "4c", 0.134, 0.25, 0.059], ["F", "4c", 0.472, 0.25, 0.899], ["F", "8d", 0.165, 0.56, 0.863]]}}, "measured": ["Measured at an unlisted temperature: a = 6.353 Å, b = 6.850 Å and c = 4.393 Å (Zalkin and Templeton, Journal of the American Chemical Society 75, 2453, 1953; COD 4124705). The relaxed volume is 15.5% larger. In the measured cell, the relaxed fractional coordinates put every atom within 0.28 Å of its measured place."], "notes_on_the_results": {"notes": ["Relaxed YF₃: space group Pnma, 16 atoms in the primitive cell, 13.80 Å³ per atom, 4.39 g/cm³", "Neighbours: Y has 8 F at 2.18 to 2.45 Å. F1 has 2 Y at 2.18 and 2.21 Å (147° apart). F2 has 3 Y (1 at 2.32, 1 at 2.39 and 1 at 2.45 Å). The shortest Y–Y distance is 3.80 Å.", "Formation energy: −3.977 eV per atom, from hcp Y (space group P6_3/mmc) and F₂ molecules.", "Magnetism: no moments survive from a start with parallel spins.", "Band gap (RPBE): 7.56 eV, direct, at the zone-boundary point k = (0, 0, 0.5). The valence bands are as high at a point near k = (0, 0, 0.41), to within 0.01 eV. Here k is in the reciprocal axes of the conventional cell."]}, "run_times": {"this_calculation": ["RPBE single point, 2 runs (16 atoms): 12 s (48 k-points, spin-polarised) and 14 s (180 k-points) on 4 vCPUs (Intel Xeon).", "RPBE relaxation, 2 runs (16 atoms, 48 k-points): 8 s (2 steps) and 17 s (9 steps) on 4 vCPUs (Intel Xeon).", "RPBE single point with band energies, 2 runs (16 atoms, 48 k-points): 8 s (bands at 11 k-points) and 23 s (bands at 73 k-points) on 4 vCPUs (Intel Xeon).", "Together these used 5.5 vCPU-minutes."]}}